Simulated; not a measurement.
{"formula": "WP3O9", "space_group": "Cc", "property": "effective masses", "method": {"name": "r²SCAN+U without spin–orbit coupling or phonons, as the bare bands' conductivity masses, averaged over each edge's carriers at 300 K", "program": "The DFT code and BoltzTraP2 26.3.1"}, "notes": ["A carrier's mass is the harmonic mean over directions.", "The distance to the next band is the least at one k-point, among the states within 0.1 eV of the edge.", "A density-of-states mass is that of one band with both spins which would hold as many carriers.", "Spin–orbit coupling on its heavy atoms can change the masses markedly.", "The moments are held in their order, which a real crystal may have lost at 300 K. Another order, even of nearly the same energy, can halve or double a heavy mass.", "These masses can depend strongly on the U, and with the same U two codes differed by a quarter in one of our tests. Real carriers in such a crystal may hop as small polarons, which are left out.", "Coordinates of k are in the reciprocal axes of the conventional cell.", "The remaining notes are on the crystal's structure and ground state.", "The gap in r²SCAN+U may be too narrow, but a U on Mo or W can also open a gap in a crystal that is really a metal.", "The magnetic orders were compared without spin–orbit coupling, which is strong on W, and can change which is lowest.", "r²SCAN+U can choose the wrong magnetic order, or give one to a crystal that really has none."], "caution": "Some of these results are doubtful; see the notes after them.", "values": {"electron_mass_mₑ": 0.52, "electron_masses_by_direction_mₑ": {"at 7° from the normal to the bc plane": 0.51, "along b": 0.52, "at 7° from c": 0.53}, "electron_density_of_states_mass_mₑ": 0.32, "effective_density_of_conduction_states_at_300_K_per_cm3": 4.6e+18, "conduction_bottom_at": "Γ", "distance_to_the_next_conduction_band_of_its_spin_eV": 1.07, "distance_to_the_conduction_bottom_of_the_other_spin_eV": 0.28, "hole_mass_mₑ": 8.3, "hole_masses_by_direction_mₑ": {"at 3° from c": 5.2, "at 3° from the normal to the bc plane": 10, "along b": 15}, "hole_density_of_states_mass_mₑ": 4.6, "effective_density_of_valence_states_at_300_K_per_cm3": 2.5e+20, "valence_top_at": "zone-boundary point k = (1, 0, 0)", "distance_to_the_next_valence_band_of_its_spin_eV": 0.0, "distance_to_the_valence_top_of_the_other_spin_eV": 2.68}, "structure": {"cell": {"a": 13.586, "b": 6.64, "c": 9.646, "beta": 127.06}, "sites": [["W", "4a", 0, 0.2383, 0], ["P", "4a", 0.1435, 0.1034, 0.8269], ["P", "4a", 0.2435, 0.4339, 0.7337], ["P", "4a", 0.3557, 0.0871, 0.6724], ["O", "4a", 0.0376, 0.1195, 0.8344], ["O", "4a", 0.1278, 0.0353, 0.1939], ["O", "4a", 0.1551, 0.4217, 0.0962], ["O", "4a", 0.1728, 0.3214, 0.795], ["O", "4a", 0.2678, 0.0561, 0.0116], ["O", "4a", 0.2663, 0.2692, 0.6355], ["O", "4a", 0.361, 0.4888, 0.3925], ["O", "4a", 0.3913, 0.0194, 0.3322], ["O", "4a", 0.457, 0.1587, 0.6669]], "relaxed_in": "r²SCAN+U (U = 3 eV on W)", "starting_structure": "a calculated one from the Alexandria database"}, "ground_state": {"method": "r²SCAN+U", "program": "dft", "energy_above_hull_meV_per_atom": 0, "magnetic_order": "ferromagnetic", "kind_of_order_is_decided_in_this_method": false}, "notes_on_the_results": {"notes": ["HSE06 puts the conduction bottom in the other spin, so the electrons' masses may differ from these.", "The remaining notes are on the crystal's structure and ground state.", "The magnetic order is undecided, since the lowest states are too close to rank with confidence.", "The gap depends on the order: in r²SCAN+U and on the same k-points, another state, with opposed spins and no net moment, has a gap that is 0.17 eV wider."], "on_the_method": {"known_error": "We have no test on magnets or on bands as narrow as its holes', whose masses depend strongly on the functional and the U, and whose real carriers often hop as small polarons."}}, "run_times": {"this_property": ["r²SCAN+U single point with band energies, 5 runs (26 atoms, 120 k-points, spin-polarised): from 52 s (bands at 55 k-points) to 4.9 min (bands at 320 k-points) on 16 vCPUs, summing to 11 min.", "BoltzTraP2, band interpolation and Boltzmann transport (26 atoms, 8 bands, 439 irreducible k-points): 7 s on 4 vCPUs (AMD EPYC).", "Together these used 3.1 vCPU-hours."]}}